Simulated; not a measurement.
{"formula": "MnFe5", "space_group": "Cmmm", "property": "Bader charges", "method": {"name": "r²SCAN, with Bader's analysis of the density", "program": "our DFT code", "known_error": "In our tests on over 100 crystals, our DFT code's and VASP's mean charges of an element differed by 0.01 e in the median, and by about 0.3 e at most, in perchlorates, where our DFT code's match a calculation with all the electrons."}, "notes": ["Sites are numbered by element in the order of the structure's list, and are given only where an element's atoms differ by 0.05 e or more.", "A Bader charge is not an oxidation state: in a salt it's usually smaller, and in an alloy it also counts how the atoms share the space.", "Our own script averages the atoms' charges, and gives any maximum of the density on a bond between two like atoms of a non-metal or metalloid to those atoms.", "Electrons between the atoms, as in an electride, count as an atom's unless the density has a maximum there.", "The remaining notes are on the crystal's structure and ground state.", "r²SCAN puts the magnetic metals Cr, Fe and Co too low in energy beside many of their compounds, so one that has been made can seem unstable, most of all where that element is among its competing phases.", "r²SCAN can give a metal moments that are too large, or that the real one lacks, and can choose the wrong order."], "values": {"mean_charges_e": {"Mn": 0.25, "Fe": -0.05}, "charges_of_unlike_sites_e": {"Fe1": -0.14, "Fe2": -0.04, "Fe3": -0.02}, "mean_basin_volumes_Å3": {"Mn": 11.9, "Fe": 12.4}}, "structure": {"cell": {"a": 4.102, "b": 12.283, "c": 2.924}, "sites": [["Mn", "2a", 0, 0, 0], ["Fe", "2c", 0.5, 0, 0.5], ["Fe", "4i", 0, 0.3372, 0], ["Fe", "4j", 0, 0.173, 0.5]], "relaxed_in": "r²SCAN", "starting_structure": "a calculated one from the Alexandria database"}, "ground_state": {"method": "r²SCAN", "program": "our DFT code", "energy_above_hull_meV_per_atom": 84, "magnetic_order": "ferromagnetic"}, "run_times": {"this_property": ["Our DFT code, r²SCAN single point with Bader charges (6 atoms, 1,188 k-points, spin-polarised): 1.7 min on 4 vCPUs (AMD EPYC)."]}}